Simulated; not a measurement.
{"series": "O adatoms on faces of Cu", "what_changes": "the face", "about": "These values are gathered from the members' own records, and the series may have further members that aren't given here. A pair of members is compared in the methods that have both. The methods disagree on it if two put it in opposite orders, each by more than any stated margin, and it's otherwise too close to tell if one is within that margin. Signs are counted likewise. A percentage is null where the mean size is within the margin. Agreement between methods doesn't show that they're right.", "quantities": [{"quantity": "barrier for hopping, in the easiest direction, in eV", "methods_and_checks": ["Plane-wave PAW in the DFT code. Sites and paths were searched on a learned potential that was corrected to each member's first method, and were converged in every semilocal one, while any hybrid's values are single points. A barrier for hopping is the highest saddle on the lowest route that was found from the adatom's lowest site to a copy of it, less that site's energy. On flat faces, mostly of metals, r²SCAN+rVV10's barriers have a median error of 26% against 87 measurements, which misses our mark of 20%."], "members": [{"member": "Cu(100)", "PBEsol": 0.831}, {"member": "Cu(110)", "r²SCAN+rVV10": 0.141, "PBEsol": 0.151, "RPBE": 0.205}, {"member": "Cu(111)", "r²SCAN+rVV10": 0.399, "PBEsol": 0.4, "RPBE": 0.373}], "agreement": {"margin": 0.02, "all methods": {"on_each_member's_sign": {"agree": 2, "disagree": 0}, "on_each_pair's_order": {"agree": 1, "disagree": 0}}, "r²SCAN+rVV10 against PBEsol": {"on_each_member's_sign": {"agree": 2, "disagree": 0}, "on_each_pair's_order": {"agree": 1, "disagree": 0}, "mean_difference": -0.0055, "mean_absolute_difference_as_percent_of_the_mean_size": 2.0, "mean_absolute_difference_in_changes_between_members_as_percent_of_their_mean_size": 3.6}, "RPBE against PBEsol": {"on_each_member's_sign": {"agree": 2, "disagree": 0}, "on_each_pair's_order": {"agree": 1, "disagree": 0}, "mean_difference": 0.0135, "mean_absolute_difference_as_percent_of_the_mean_size": 14.7, "mean_absolute_difference_in_changes_between_members_as_percent_of_their_mean_size": 32.5}}}, {"quantity": "adsorption energy, in eV", "methods_and_checks": ["Plane-wave PAW in the DFT code. Sites and paths were searched on a learned potential that was corrected to each member's first method, and were converged in every semilocal one, while any hybrid's values are single points. An adsorption energy is from the clean slab and the free atom, and is negative where the atom binds. Against 26 measured adsorption energies of metal atoms, nearly all on metals, r²SCAN+rVV10's median error is 26% (0.53 eV; always guessing the measured median gives 15%), and it binds too strongly in 21. That misses our mark of 10%."], "members": [{"member": "Cu(100)", "r²SCAN+rVV10": -5.137, "PBEsol": -5.5, "RPBE": -4.502}, {"member": "Cu(110)", "r²SCAN+rVV10": -4.702, "PBEsol": -5.113, "RPBE": -4.258}, {"member": "Cu(111)", "r²SCAN+rVV10": -4.575, "PBEsol": -5.01, "RPBE": -4.159}], "agreement": {"margin": 0.02, "all methods": {"on_each_member's_sign": {"agree": 3, "disagree": 0}, "on_each_pair's_order": {"agree": 3, "disagree": 0}}, "PBEsol against r²SCAN+rVV10": {"on_each_member's_sign": {"agree": 3, "disagree": 0}, "on_each_pair's_order": {"agree": 3, "disagree": 0}, "mean_difference": -0.403, "mean_absolute_difference_as_percent_of_the_mean_size": 8.4, "mean_absolute_difference_in_changes_between_members_as_percent_of_their_mean_size": 12.8}, "RPBE against r²SCAN+rVV10": {"on_each_member's_sign": {"agree": 3, "disagree": 0}, "on_each_pair's_order": {"agree": 3, "disagree": 0}, "mean_difference": 0.498, "mean_absolute_difference_as_percent_of_the_mean_size": 10.4, "mean_absolute_difference_in_changes_between_members_as_percent_of_their_mean_size": 39.0}}}]}